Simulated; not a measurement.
{"formula": "Ag2InGaO4", "space_group": "P-3m1", "property": "phonon spectrum", "method": {"name": "harmonic phonons by finite displacements in r²SCAN", "program": "The DFT code for the forces and phonopy 4.13 for the interpolation, with our own scripts for the force constants and sums", "known_error": "In our tests of r²SCAN on insulators without moments, the highest optical frequency at Γ, without any longitudinal shift, was typically 1.3% from the measured one (91 crystals) and the entropy at 298 K 1.2% (62), with nine in ten within about 6 and 4%, but one soft polar mode was 30% too low."}, "notes": ["The force constants are from frozen waves at 8 distinct wavevectors, on a superlattice that is at least 10 Å across.", "The LO–TO splitting is from Born charges and ε∞ found by perturbation theory with r²SCAN.", "The sums over the modes are given whether or not the crystal survives to each temperature, and leave out anharmonicity and thermal expansion.", "An instability between the calculated wavevectors could be missed, as could a weak one to a uniform strain.", "The Debye temperature is that of a Debye spectrum with the same mean frequency, and can lie far from the usual one, which rests on the sound waves.", "The dispersion's lines are in the reciprocal axes of the conventional cell, and run from Γ up to the wave that doubles the primitive cell. A point with * is interpolated, which is least sure for the lowest branches, and can make a real mode imaginary. At ζ = 0 the longitudinal modes have their shift for that direction.", "The remaining notes are on the crystal's structure and ground state.", "r²SCAN puts Cu's and Ag's filled d levels too high, so such a compound's gap is typically 0.8 to 1.5 eV too narrow, and can close."], "structure": {"cell": {"a": 3.129, "c": 12.581}, "sites": [["Ag", "2d", "1/3", "2/3", 0.2575], ["In", "1a", 0, 0, 0], ["Ga", "1b", 0, 0, 0.5], ["O", "2d", "1/3", "2/3", 0.0915], ["O", "2d", "1/3", "2/3", 0.4242]], "relaxed_in": "r²SCAN", "starting_structure": "a calculated one from the Open Quantum Materials Database"}, "values": {"has_imaginary_modes": false, "highest_frequency_cm-1": 674, "optical_frequencies_at_gamma_cm-1": [28, 28, 58, 58, 80, 80, 181, 181, 269, 299, 299, 342, 342, 362, 362, 386, 386, 535, 634, 638, 670], "frequencies_at_zone_boundary_cm-1": {"A": [16, 16, 17, 17, 68, 68, 74, 74, 91, 100, 233, 256, 299, 299, 344, 344, 360, 360, 387, 387, 625, 642, 662, 674], "M": [67, 71, 83, 92, 104, 130, 146, 157, 161, 166, 275, 283, 306, 368, 400, 412, 420, 440, 480, 481, 553, 565, 574, 602], "L": [68, 70, 83, 89, 108, 129, 146, 154, 163, 166, 276, 284, 304, 366, 399, 413, 421, 440, 481, 482, 552, 557, 585, 598]}, "dispersion_cm-1": {"(ζ, 0, 0)": {"ζ = 0": [0, 0, 0, 28, 28, 58, 58, 80, 80, 181, 181, 269, 299, 334, 342, 342, 362, 362, 386, 491, 535, 634, 638, 670], "ζ = 1/8*": [19, 40, 58, 58, 64, 65, 92, 98, 118, 175, 182, 258, 296, 346, 355, 364, 383, 397, 399, 495, 536, 592, 628, 659], "ζ = 1/4*": [54, 58, 65, 74, 78, 102, 125, 146, 162, 197, 210, 236, 290, 362, 364, 386, 420, 429, 445, 496, 543, 547, 605, 639], "ζ = 3/8*": [65, 69, 78, 88, 91, 123, 148, 152, 154, 188, 260, 279, 281, 367, 382, 405, 435, 436, 467, 487, 544, 562, 581, 616], "ζ = 1/2": [67, 71, 83, 92, 104, 130, 146, 157, 161, 166, 275, 283, 306, 368, 400, 412, 420, 440, 480, 481, 553, 565, 574, 602]}, "(ζ, ζ, 0)": {"ζ = 0": [0, 0, 0, 28, 28, 58, 58, 80, 80, 181, 181, 269, 299, 334, 342, 342, 362, 362, 386, 491, 535, 634, 638, 670], "ζ = 1/6": [59, 67, 67, 77, 80, 127, 138, 147, 166, 209, 221, 226, 307, 364, 371, 395, 397, 448, 461, 506, 534, 547, 597, 632], "ζ = 1/4*": [70, 75, 80, 86, 97, 138, 146, 160, 189, 214, 251, 266, 332, 371, 375, 418, 421, 463, 478, 506, 535, 564, 568, 605], "ζ = 1/3": [72, 82, 82, 85, 103, 143, 143, 145, 235, 235, 253, 253, 362, 366, 366, 436, 436, 457, 488, 506, 546, 546, 582, 582], "ζ = 1/2": [67, 71, 83, 92, 104, 130, 146, 157, 161, 166, 275, 283, 306, 368, 400, 412, 420, 440, 480, 481, 553, 565, 574, 602]}, "(0, 0, ζ)": {"ζ = 0": [0, 0, 0, 28, 28, 58, 58, 80, 80, 181, 181, 269, 299, 299, 342, 342, 362, 362, 386, 386, 627, 638, 668, 670], "ζ = 1/8*": [4, 4, 24, 27, 27, 60, 60, 79, 79, 161, 199, 268, 299, 299, 343, 343, 362, 362, 386, 386, 627, 639, 666, 671], "ζ = 1/4*": [8, 8, 24, 24, 48, 62, 62, 78, 78, 140, 214, 264, 299, 299, 343, 343, 361, 361, 386, 386, 626, 640, 664, 672], "ζ = 3/8*": [12, 12, 20, 20, 66, 66, 72, 75, 75, 119, 227, 259, 299, 299, 344, 344, 361, 361, 387, 387, 625, 642, 663, 673], "ζ = 1/2": [16, 16, 17, 17, 68, 68, 74, 74, 91, 100, 233, 256, 299, 299, 344, 344, 360, 360, 387, 387, 625, 642, 662, 674]}}, "density_of_states": {"bin_width_cm-1": 40, "percent_of_modes": [1, 13, 10, 10, 6, 4, 5, 4, 2, 11, 7, 6, 4, 7, 5, 4, 1]}, "mean_frequency_cm-1": 300, "mean_frequency_by_element_cm-1": {"Ag": 113, "In": 189, "Ga": 204, "O": 445}, "debye_temperature_of_the_mean_frequency_K": 575, "widest_gap_cm-1": 24, "branch_groups": [{"branches": 20, "range_cm-1": [0, 507], "kinetic_energy_percent": {"O": 41, "Ag": 29, "Ga": 15, "In": 15}}, {"branches": 4, "range_cm-1": [531, 674], "kinetic_energy_percent": {"O": 95}}], "zero_point_energy_meV_per_atom": 55.8, "vibrational_free_energy_meV_per_atom": {"50 K": 55, "100 K": 53, "200 K": 39, "298 K": 18, "600 K": -86, "1000 K": -280}, "vibrational_entropy_J_per_K_mol_atoms": {"50 K": 2.8, "100 K": 8.0, "200 K": 17.2, "298 K": 24.7, "600 K": 40.2, "1000 K": 52.5}, "isochoric_heat_capacity_J_per_K_mol_atoms": {"50 K": 5.1, "100 K": 10.1, "200 K": 16.8, "298 K": 20.3, "600 K": 23.6, "1000 K": 24.4}, "isochoric_specific_heat_at_298_K_J_per_g_K": 0.349, "mean_on_site_force_constant_N_per_m": {"Ag": 130, "In": 328, "Ga": 202, "O": 201}, "rms_displacement_along_one_axis_at_298_K_Å": {"Ag": 0.104, "In": 0.073, "Ga": 0.075, "O": 0.081}, "rms_displacement_along_one_axis_at_0_K_Å": {"Ag": 0.043, "In": 0.033, "Ga": 0.038, "O": 0.053}, "rms_displacement_by_axis_at_298_K_Å": {"Ag": {"c": 0.073, "perpendicular to c": 0.117}, "In": {"c": 0.088, "perpendicular to c": 0.065}, "Ga": {"c": 0.08, "perpendicular to c": 0.072}, "O": {"c": 0.077, "perpendicular to c": 0.082}}}, "ground_state": {"method": "r²SCAN", "program": "dft", "energy_above_hull_meV_per_atom": 49, "magnetic_order": "none"}, "notes_on_the_results": {"notes": ["The optical frequencies at Γ are without the shift of the longitudinal modes, which takes none above the highest.", "The zone's boundary is listed only where a wave doubles the cell. The softest mode there has 57% of its kinetic energy on In, 27% on Ag and 16% on O, and moves the atoms mostly perpendicular to c."]}, "run_times": {"this_property": ["r²SCAN single point, 54 runs: from 17 s (8 atoms, 648 k-points) to 2.4 min (48 atoms, 108 k-points) on 16 vCPUs (AMD EPYC), summing to 53 min.", "r²SCAN DFPT permittivity and Born charges with their ground state (8 atoms, 225 k-points, further k-points of its own for the field's response): 25 s on 16 vCPUs (Intel Xeon).", "phonopy, phonon spectrum and thermal properties from given force constants (8 atoms): 3 s on 4 vCPUs (AMD EPYC).", "phonopy, phonon density of states from given force constants (8 atoms): 2 s on 4 vCPUs (AMD EPYC).", "phonopy, phonon dispersion from given force constants (8 atoms): 2 s on 4 vCPUs (AMD EPYC).", "Together these used 14 vCPU-hours."]}}